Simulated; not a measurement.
{"material": "amorphous SiO₂/largely crystalline HfO₂ with an oxide layer of 75% Na and 25% Li", "family": "dipole layers between amorphous silica and largely crystalline hafnia", "design": {"dopant": "Li", "codopant": "Na", "share": 75}, "added_cations_1e14_per_cm2": {"Li": 1.81, "Na": 5.44}, "method": "Learned potentials made this structure. NEP89 quenched the two films, and PET-MAD relaxed them, and then, with every mass set to 25 u, melted the middle of the stack at 5000 K, held it at 3200 K for 4.5 ps, cooled it to 1400 K in 9 ps and then to 100 K, and relaxed it. r²SCAN at 500 eV (PAW, Γ point, dipole correction) then relaxed it for up to 12 steps, towards 0.12 eV/Å. Atoms tagged 0 stayed where the potentials put them, and those tagged 2 moved as one body. The undoped stacks' and crystalline oxides' values were calculated beforehand in the DFT code, with the same PAW files. A threshold shift is the vacuum step of a blank, which is the same stack with a layer of HfO₂, less this stack's.", "check_against_measurements": "This method missed its check: for six elements, differences between mean shifts were 0.32 V off, where 0.25 was allowed and predicting no change gives 0.44. That supports a large change's direction, and not its size. The other quantities are unchecked. No measured shift was compared for Li. No measured shift was compared for Na.", "limits": "There is no silicon channel, gate metal or fixed charge, and the layer was put at the interface by hand. The potentials have no explicit long-range electrostatics. PET-MAD's energies favour large dipoles more than r²SCAN's do, so it probably exaggerates differences between layers. The slab's free faces can set its gap. The melt's height is fixed by an assumed volume for each oxide, which the added thickness mostly repeats.", "note": "This is one small glass. Its step scatters from glass to glass by 0.6 to 1.2 V, depending on the layer, so only the mean of many is a prediction. A state's shares are as the DFT code divides it among the atoms, and another division would give other shares.", "zero_of_the_shifts": "The blank only adds HfO₂ to HfO₂, which should shift nothing, yet its vacuum step lies 0.26 ± 0.05 V from that of the stack with no layer, for an unknown cause. So the zero of these shifts is unsure by about that much, and those from the blank were mostly more negative than the measured ones.", "threshold_shift_of_all_cells_V": {"mean": -1.454, "standard_error": 0.088, "cells": 125, "mean_from_the_stack_with_no_layer": -1.189}, "r2SCAN": {"vacuum_step_hafnia_less_silica_eV": -1.161, "slab_gap_eV": 3.005, "highest_filled_state_shares": {"O": 0.94, "Si": 0.05, "Hf": 0.0, "Na": 0.01, "Li": 0.0}, "lowest_empty_state_shares": {"O": 0.41, "Si": 0.01, "Hf": 0.57, "Na": 0.01, "Li": 0.01}, "threshold_shift_V": -0.262, "largest_force_left_eV_per_angstrom": 0.099, "dopants": {"Li": {"effective_coordination_number": 3.43, "oxygen_bond_angstrom": 1.956, "share_of_its_oxygens_on_Si": 0.43, "share_of_its_oxygens_on_Hf": 0.71}, "Na": {"effective_coordination_number": 4.08, "oxygen_bond_angstrom": 2.406, "share_of_its_oxygens_on_Si": 0.74, "share_of_its_oxygens_on_Hf": 0.48}}, "Si_O_Si_bridges": 42, "oxygens_on_one_Si": 12, "O_O_bonds": 0}, "structure_from_the_learned_potentials": {"cell_angstrom": [10.5, 10.5, 28.0], "elements": "O O Si O O O O O O Si Si O Si Si Si O O O Si O O O Si O O O Si Si O O Si O O O Si O Si O O Si O O O O O Si O Si O Si Si O O Si Si Si O O O O O Si O O O O Si Si O O O O Hf Hf O Hf O O Hf O Hf O O Hf Hf O Hf O Hf O O O O O O Hf O O O O O Hf O Hf O O Hf Hf O O Hf O O O O O O O O O Hf O O O O Hf O O Hf Hf Hf O O Hf O Hf Hf O O O O O Hf O Na Na O Li O Na O Li O Na Na Na", "tags": "100001000111110101000100000111101001000111011101100111001001000100101010111212121111222121222211111122111121212122212122121122121111222222221122111111111111", "positions_angstrom": [[5.164, 4.405, 10.152], [2.27, 1.735, 8.39], [4.449, 5.534, 6.193], [8.019, 7.15, 5.2], [8.524, 3.012, 6.425], [10.306, 5.403, 10.302], [5.318, 6.712, 5.452], [0.569, 9.319, 8.64], [6.514, 10.289, 7.69], [2.581, 0.67, 9.637], [6.934, 8.712, 14.373], [6.243, 8.529, 10.024], [0.121, 4.078, 12.794], [9.975, 9.443, 14.907], [6.81, 8.898, 8.508], [7.676, 6.652, 11.366], [5.598, 1.404, 5.828], [8.364, 9.01, 9.054], [6.651, 0.181, 6.092], [6.735, 7.722, 7.398], [9.37, 0.597, 7.844], [3.83, 3.39, 12.083], [8.494, 4.187, 7.537], [1.124, 5.967, 8.316], [9.398, 8.479, 6.891], [2.342, 7.92, 7.169], [1.857, 1.486, 6.803], [9.594, 3.962, 10.17], [3.759, 1.29, 10.589], [2.45, 7.543, 13.52], [7.864, 5.204, 12.062], [7.057, 4.287, 8.238], [3.778, 5.924, 11.945], [2.818, 5.676, 6.099], [5.484, 4.293, 8.582], [1.4, 5.082, 12.747], [4.62, 2.615, 6.325], [8.17, 0.663, 5.656], [8.886, 5.684, 7.121], [7.263, 8.276, 11.408], [8.385, 9.437, 14.541], [8.459, 9.254, 11.605], [1.88, 10.378, 6.571], [6.397, 8.324, 12.855], [10.454, 3.153, 11.341], [1.317, 5.792, 9.892], [4.791, 5.529, 7.788], [2.268, 6.462, 12.429], [4.831, 1.219, 12.982], [1.972, 9.331, 7.804], [1.638, 6.504, 6.849], [8.1, 4.092, 10.802], [0.184, 2.954, 13.935], [3.807, 4.594, 11.031], [9.27, 1.555, 6.521], [6.573, 7.714, 5.778], [1.652, 7.01, 10.937], [0.367, 1.914, 6.244], [4.869, 4.063, 5.593], [9.274, 4.992, 12.937], [4.868, 2.918, 7.927], [9.285, 6.987, 6.239], [3.149, 9.836, 8.796], [6.698, 4.688, 12.991], [9.59, 3.572, 8.565], [6.321, 9.27, 5.306], [3.581, 1.792, 12.135], [9.541, 9.507, 8.147], [1.399, 0.26, 10.607], [3.066, 2.214, 6.006], [2.484, 4.659, 10.079], [0.346, 6.641, 5.848], [4.732, 4.705, 18.642], [8.434, 4.429, 18.649], [10.155, 0.272, 18.995], [3.091, 0.766, 21.262], [6.562, 0.581, 19.187], [8.341, 9.858, 20.784], [4.694, 9.995, 18.626], [6.59, 7.453, 22.797], [9.942, 1.693, 17.472], [8.17, 0.474, 17.225], [10.003, 5.743, 19.103], [6.69, 1.88, 17.381], [10.091, 6.014, 21.274], [3.087, 4.64, 22.747], [8.344, 3.349, 22.37], [2.195, 1.469, 12.862], [4.842, 8.601, 22.368], [6.216, 8.665, 18.276], [1.342, 7.13, 20.981], [4.84, 1.884, 20.977], [4.842, 7.132, 20.979], [3.089, 9.89, 22.73], [8.358, 5.609, 16.967], [8.072, 9.659, 18.685], [10.448, 0.115, 16.035], [6.208, 2.344, 15.491], [8.455, 2.994, 17.074], [0.666, 8.054, 18.258], [10.09, 7.452, 22.796], [3.091, 6.013, 21.274], [10.244, 3.189, 18.851], [1.466, 4.409, 18.588], [0.375, 10.157, 13.724], [1.096, 2.296, 16.614], [6.59, 6.016, 21.271], [1.189, 1.35, 14.737], [10.095, 2.199, 22.79], [3.213, 8.878, 17.974], [8.341, 8.604, 22.369], [5.046, 5.879, 17.068], [8.346, 4.608, 20.791], [1.345, 1.884, 20.972], [1.337, 9.856, 20.783], [6.4, 3.415, 18.591], [6.593, 9.896, 22.74], [2.994, 0.619, 19.171], [4.846, 9.857, 20.784], [10.096, 4.642, 22.748], [1.511, 9.665, 18.748], [3.091, 2.196, 22.797], [6.734, 5.865, 19.129], [1.125, 5.472, 16.982], [4.837, 4.606, 20.791], [4.84, 3.349, 22.372], [5.808, 9.698, 14.982], [6.592, 4.643, 22.742], [4.939, 0.914, 14.976], [6.762, 6.939, 17.266], [10.14, 6.837, 17.113], [3.03, 5.784, 19.194], [8.34, 7.133, 20.98], [10.093, 0.765, 21.264], [6.591, 2.202, 22.793], [1.341, 8.6, 22.368], [6.591, 0.767, 21.265], [3.094, 7.45, 22.8], [10.09, 9.894, 22.739], [8.342, 1.884, 20.977], [8.549, 8.046, 17.721], [3.234, 3.463, 18.164], [1.344, 3.348, 22.37], [1.341, 4.604, 20.789], [2.384, 9.562, 12.698], [6.361, 2.694, 11.913], [6.831, 7.36, 15.273], [2.994, 1.836, 17.274], [10.36, 7.978, 15.462], [0.011, 8.955, 11.06], [3.006, 0.927, 15.363], [0.584, 1.344, 11.772], [4.922, 0.83, 17.159], [7.812, 4.138, 14.991], [2.947, 6.938, 16.903], [5.274, 6.341, 13.641]]}, "structure_after_r2SCAN": {"cell_angstrom": [10.5, 10.5, 28.0], "elements": "O O Si O O O O O O Si Si O Si Si Si O O O Si O O O Si O O O Si Si O O Si O O O Si O Si O O Si O O O O O Si O Si O Si Si O O Si Si Si O O O O O Si O O O O Si Si O O O O Hf Hf O Hf O O Hf O Hf O O Hf Hf O Hf O Hf O O O O O O Hf O O O O O Hf O Hf O O Hf Hf O O Hf O O O O O O O O O Hf O O O O Hf O O Hf Hf Hf O O Hf O Hf Hf O O O O O Hf O Na Na O Li O Na O Li O Na Na Na", "tags": "100001000111110101000100000111101001000111011101100111001001000100101010111212121111222121222211111122111121212122212122121122121111222222221122111111111111", "positions_angstrom": [[5.172, 4.474, 10.144], [2.27, 1.735, 8.39], [4.449, 5.534, 6.193], [8.019, 7.15, 5.2], [8.524, 3.012, 6.425], [10.309, 5.466, 10.283], [5.318, 6.712, 5.452], [0.569, 9.319, 8.64], [6.514, 10.289, 7.69], [2.569, 0.672, 9.633], [6.895, 8.895, 14.278], [6.21, 8.637, 10.009], [0.05, 4.198, 12.778], [9.908, 9.659, 14.868], [6.81, 8.898, 8.508], [7.755, 6.881, 11.319], [5.598, 1.404, 5.828], [8.372, 8.971, 9.046], [6.651, 0.181, 6.092], [6.735, 7.722, 7.398], [9.37, 0.597, 7.844], [3.9, 3.469, 12.098], [8.494, 4.187, 7.537], [1.124, 5.967, 8.316], [9.398, 8.479, 6.891], [2.342, 7.92, 7.169], [1.857, 1.486, 6.803], [9.56, 4.043, 10.158], [3.698, 1.415, 10.538], [2.463, 7.58, 13.551], [7.856, 5.414, 11.984], [7.057, 4.287, 8.238], [3.77, 5.999, 11.941], [2.818, 5.676, 6.099], [5.484, 4.293, 8.582], [1.379, 5.148, 12.744], [4.62, 2.615, 6.325], [8.17, 0.663, 5.656], [8.886, 5.684, 7.121], [7.27, 8.483, 11.359], [8.331, 9.636, 14.469], [8.438, 9.499, 11.546], [1.88, 10.378, 6.571], [6.357, 8.556, 12.761], [10.371, 3.236, 11.357], [1.328, 5.827, 9.894], [4.791, 5.529, 7.788], [2.26, 6.516, 12.428], [4.68, 1.185, 12.907], [1.972, 9.331, 7.804], [1.638, 6.504, 6.849], [8.07, 4.28, 10.755], [0.041, 3.129, 13.965], [3.832, 4.664, 11.036], [9.27, 1.555, 6.521], [6.573, 7.714, 5.778], [1.649, 7.059, 10.939], [0.367, 1.914, 6.244], [4.869, 4.063, 5.593], [9.25, 5.182, 12.879], [4.868, 2.918, 7.927], [9.285, 6.987, 6.239], [3.149, 9.836, 8.796], [6.659, 4.964, 12.907], [9.59, 3.572, 8.565], [6.321, 9.27, 5.306], [3.497, 1.898, 12.077], [9.541, 9.507, 8.147], [1.418, 0.234, 10.633], [3.066, 2.214, 6.006], [2.494, 4.699, 10.101], [0.346, 6.641, 5.848], [4.514, 5.15, 18.424], [8.212, 4.767, 18.47], [9.88, 0.716, 18.837], [2.858, 1.146, 21.062], [6.348, 0.961, 18.977], [8.108, 10.238, 20.583], [4.437, 10.291, 18.442], [6.356, 7.833, 22.596], [9.744, 2.08, 17.284], [7.973, 0.866, 17.011], [9.776, 6.104, 18.948], [6.48, 2.252, 17.186], [9.857, 6.394, 21.073], [2.854, 5.02, 22.546], [8.111, 3.729, 22.169], [2.068, 1.732, 12.776], [4.609, 8.981, 22.167], [6.006, 9.028, 18.119], [1.109, 7.51, 20.78], [4.606, 2.265, 20.776], [4.608, 7.512, 20.778], [2.855, 10.27, 22.53], [8.187, 5.984, 16.857], [7.863, 10.059, 18.483], [10.371, 0.298, 16.038], [6.012, 2.559, 15.256], [8.241, 3.368, 16.872], [0.322, 8.477, 18.308], [9.856, 7.832, 22.596], [2.858, 6.393, 21.073], [10.032, 3.573, 18.632], [1.309, 4.78, 18.411], [0.295, 10.366, 13.676], [1.023, 2.483, 16.539], [6.357, 6.396, 21.07], [1.108, 1.525, 14.67], [9.861, 2.58, 22.589], [2.926, 9.253, 17.71], [8.108, 8.984, 22.168], [4.81, 6.321, 16.84], [8.113, 4.988, 20.59], [1.112, 2.264, 20.771], [1.103, 10.236, 20.582], [6.179, 3.82, 18.352], [6.36, 10.276, 22.539], [2.783, 0.978, 18.976], [4.613, 10.237, 20.584], [9.862, 5.022, 22.547], [1.234, 10.102, 18.461], [2.858, 2.576, 22.596], [6.49, 6.252, 18.93], [0.94, 5.852, 16.831], [4.603, 4.986, 20.59], [4.607, 3.729, 22.171], [5.765, 9.831, 14.969], [6.358, 5.023, 22.541], [4.818, 1.013, 14.896], [6.564, 7.315, 17.112], [9.949, 7.191, 17.092], [2.808, 6.155, 19.007], [8.106, 7.513, 20.778], [9.86, 1.145, 21.063], [6.358, 2.583, 22.592], [1.108, 8.98, 22.167], [6.358, 1.147, 21.064], [2.86, 7.83, 22.599], [9.857, 10.274, 22.538], [8.109, 2.264, 20.776], [8.322, 8.48, 17.438], [3.066, 3.85, 17.963], [1.11, 3.729, 22.169], [1.108, 4.985, 20.588], [2.371, 9.683, 12.768], [6.3, 2.869, 12.225], [6.794, 7.498, 15.087], [2.871, 2.141, 17.255], [10.371, 8.215, 15.388], [-0.027, 8.963, 11.055], [2.875, 0.911, 15.192], [0.475, 1.326, 11.731], [4.716, 1.158, 17.011], [7.721, 4.604, 14.923], [2.69, 7.397, 16.077], [5.233, 6.563, 13.584]]}, "run_times": ["melt and quench of 2 cells with the learned potential PET-MAD, 64 runs (156 atoms): 2,071 to 7,393 s each on 4 vCPUs (AMD EPYC, Intel Xeon).", "r²SCAN relaxation, 126 runs (156 atoms): 105 to 1,042 s each on 16 vCPUs (AMD EPYC, Intel Xeon).", "HSE06 single point, 4 runs (156 atoms): 309 to 415 s each on 16 vCPUs (AMD EPYC)."]}